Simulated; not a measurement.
{"formula": "YPSe2S2", "space_group": "P-1", "property": "large polarons", "method": {"name": "r²SCAN+rVV10, by Fröhlich's model and Feynman's solution of it, from the band masses, the Born charges and the vibrations at Γ, with the response to a field in r²SCAN", "program": "dft", "known_error": "In our tests on six simple semiconductors and halides, the electrons' coupling lay within 20% of the value that follows from measurements in five (listed by Devreese, arXiv:cond-mat/0004497) and was half of it in CuCl (whose measured phonon we took from memory), and holes, edges of d or f bands and compounds of Pb, Bi or Po weren't tested."}, "notes": ["Spin–orbit coupling is left out. Where an edge is made of the levels of Se, other than s levels, it can change that carrier's mass severalfold, and the other values change with the mass.", "Masses are in electron masses, at the polar phonons' energy from each band edge, and α is the Fröhlich coupling. The model leaves out short-range forces, which can trap a carrier whatever its α.", "Here k is in the reciprocal vectors of the cell that is given.", "The remaining notes are on the crystal's structure and ground state.", "The gap in r²SCAN+rVV10 is typically 20 to 30% too narrow, by our tests."], "structure": {"cell": {"a": 6.524, "b": 6.733, "c": 6.853, "alpha": 86.01, "beta": 87.14, "gamma": 84.84}, "sites": [["Y", "2i", 0.2068, 0.2064, 0.0664], ["P", "2i", 0.3038, 0.7627, 0.795], ["Se", "2i", 0.1081, 0.5202, 0.7451], ["Se", "2i", 0.3777, 0.764, 0.1093], ["S", "2i", 0.1016, 0.0125, 0.7414], ["S", "2i", 0.4393, 0.2474, 0.3778]], "relaxed_in": "r²SCAN+rVV10", "starting_structure": "a calculated one from the Open Quantum Materials Database"}, "values": {"electron_frohlich_coupling": 1.31, "electron_polaron_binding_meV": 38, "electron_polaron_mass_m_e": 1.1, "hole_frohlich_coupling": null, "hole_polaron_binding_meV": null, "hole_polaron_mass_m_e": null, "mean_longitudinal_polar_phonon_meV": 28}, "ground_state": {"method": "r²SCAN+rVV10", "program": "dft", "energy_above_hull_meV_per_atom": 5, "magnetic_order": "none"}, "notes_on_the_results": {"notes": ["ε∞ is 5.57 and ε₀ is 8.63, and 1/ε∞ − 1/ε₀, as a mean over directions, is 0.0607. The longitudinal polar modes that screen most lie between 15 and 64 meV. One mean stands for them only roughly.", "Electrons, at a point near k = (0.1, 0, 0.33): the conductivity mass is 0.87, and α uses ⟨√m⟩² = 0.92. Summed over the polar modes, α is 1.31, and with a mean phonon of 28 meV the length √(ħ/2mω) is 12.1 Å. The polaron is bound by 37.6 meV, and its mass is 1.1. By direction and band, the masses run from about 0.60 to 1.9 or more, so one mass stands for them only roughly.", "Holes, at a point near k = (0.44, 0.01, −0.08): the conductivity mass is 1.5, and α uses ⟨√m⟩² = 1.7. Summed over the polar modes, α is 1.79, and with a mean phonon of 28 meV the length √(ħ/2mω) is 8.9 Å. The polaron is bound by 52.1 meV, and its mass is 2.2. With the band's anisotropy, the coupling is taken to add to the polaron's mass as α = 2.02 would in a round band. By direction and band, the masses run from about 0.85 to 4.5 or more, so one mass stands for them only roughly. None of these numbers for the holes counts as a value, since in r²SCAN+rVV10 another valley at Γ, or a flat stretch of the band, lies within 0.05 eV of their edge, and the model leaves that out."]}, "run_times": {"this_property": ["r²SCAN+rVV10 finite-difference Γ-point phonons with their ground state (12 atoms, 48 k-points): 1.9 min on 16 vCPUs (AMD EPYC).", "r²SCAN DFPT permittivity and Born charges with their ground state (12 atoms, 48 k-points, further k-points of its own for the field's response): 28 s on 16 vCPUs (AMD EPYC).", "r²SCAN+rVV10 single point with band energies, 4 runs (12 atoms, 36 k-points): from 6 s (bands at 22 k-points) to 35 s (bands at 393 k-points) on 16 vCPUs (AMD EPYC), summing to 61 s.", "r²SCAN+rVV10 single point with band energies, 3 runs (12 atoms, 36 k-points): from 10 s to 11 s (both of those: bands at 1 k-point) on 4 vCPUs (Intel Xeon), summing to 31 s.", "Together these used 56 vCPU-minutes."]}}